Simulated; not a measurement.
{"formula": "ScCl3·6H2O", "space_group": "P2_1/c", "property": "relaxed structure and formation energy", "method": {"name": "r²SCAN+rVV10", "program": "dft", "known_error": "On molecular and organic crystals with hydrogen in our tests, none with a Hubbard U, it put 14 formation energies 0.1 eV per atom below their measured enthalpies, and made volumes 5% too small, on average. Its competing phases and elements may have used any of our builds. Put on one zero, their energies agreed within 0.13 meV per atom in nine of ten, but about one magnetic run in fifty ended in another state."}, "notes": ["The hull is built from a list of measured and predicted phases of these elements, in the same method. Most of those were relaxed by a learned potential and then loosely by DFT, which in a few left the potential's cell as it was.", "In our tests the cohesive energies of 22 transition metals missed by 0.4 eV per atom on average, and a compound carries its elements' errors in proportion.", "The formation energy leaves out zero-point energy, which matters with so much hydrogen.", "The cohesive energy is relative to free atoms, and not to free molecules.", "A label such as O1 counts that element's sites, in the structure's order.", "Our list of phases has no other structure of this formula, so none was compared.", "In a crystal of molecules, the gap in r²SCAN+rVV10 was typically 35 to 45% narrower than by G₀W₀ in our tests."], "values": {"formation_energy_eV_per_atom": -1.371, "energy_above_hull_meV_per_atom": 0, "cohesive_energy_eV_per_atom": 3.79, "band_gap_eV": 4.98, "gap_is_direct": true, "least_direct_gap_eV": 4.98, "density_g_per_cm3": 1.78, "volume_Å3_per_atom": 10.98, "magnetic_order": "none", "dimensions_of_bonding": 0, "is_polar": false, "nearest_neighbours_Å": {"O–H": 0.98, "H–Cl": 2.07, "Sc–O": 2.12}, "neighbours": {"Sc": "4 O at 2.12 Å and 2 Cl at 2.45 Å [ScO₄Cl₂ octahedron, angles 87 to 93°]", "O1 and O2": "2 H at 0.98 to 1.00 Å (109° apart) and 1 Sc at 2.12 Å", "O3": "2 H at 0.98 Å (104° apart)", "H1 and H4": "1 O at 0.99 to 1.00 Å, facing 1 O at 1.63 to 1.67 Å (O–H···O 169 to 170°)", "H2, H3 and H5": "1 O at 0.98 Å, facing 1 Cl at 2.07 to 2.22 Å (O–H···Cl 160 to 175°)", "H6": "1 O at 0.98 Å, facing 1 Cl at 2.28 Å (O–H···Cl 149°)", "Cl1": "4 H (2 at 2.07 and 2 at 2.13 Å)", "Cl2": "1 H at 2.22 Å (bonded to another atom) and 1 Sc at 2.45 Å"}, "lowest_mixture_of_other_formulas": [{"formula": "Sc(OH)Cl2·6H2O", "space_group": "Pnnm", "share_of_atoms": 0.448, "formation_energy_eV_per_atom": -1.374, "structure_is_from": "the Materials Project"}, {"formula": "ScCl3·3H2O", "space_group": "P2_1/c", "share_of_atoms": 0.338, "formation_energy_eV_per_atom": -1.553, "structure_is_from": "OQMD"}, {"formula": "(H3O)Cl·2H2O", "space_group": "Cc", "share_of_atoms": 0.214, "formation_energy_eV_per_atom": -1.036, "structure_is_from": "the Materials Project"}], "energy_above_that_mixture_meV_per_atom": -9}, "measured": ["Measured at 173 K: a = 6.504 Å, b = 6.573 Å, c = 11.938 Å and β = 98.57° (Rossini and Schurko, Journal of the American Chemical Society, 2006; COD 4110799). The relaxed volume is 4.3% smaller. In the measured cell, the relaxed fractional coordinates put every atom but H within 0.18 Å of its measured place, and every H within 0.33 Å. A measured place of H is often rough, above all where it was found with X-rays, which hardly see H and put it too near the atom that it is bonded to.", "Measured on ScCl3(H2O)6 (phase not stated): formation enthalpy -671.6 kcal/mol (298 K).", "Measured: volume 11.47 Å³/atom (173 K, diffraction)."], "structure": {"cell": {"a": 6.517, "b": 6.411, "c": 11.668, "beta": 97.75}, "sites": [["Sc", "2a", 0, 0, 0], ["O", "4e", 0.0882, 0.2188, 0.4245], ["O", "4e", 0.1885, 0.6666, 0.3969], ["O", "4e", 0.2092, 0.4957, 0.1952], ["H", "4e", -0.01, 0.1219, 0.379], ["H", "4e", 0.2226, 0.1494, 0.4438], ["H", "4e", 0.2071, 0.1568, 0.6967], ["H", "4e", 0.2123, 0.6063, 0.3212], ["H", "4e", 0.3091, 0.7504, 0.427], ["H", "4e", 0.3303, 0.5286, 0.1578], ["Cl", "2d", 0.5, 0, 0.5], ["Cl", "4e", 0.2866, 0.016, 0.1587]], "relaxed_in": "r²SCAN+rVV10", "before_relaxation": {"source": "a measured one from the Crystallography Open Database", "space_group": "P2_1/c", "cell": {"a": 6.504, "b": 6.573, "c": 11.938, "beta": 98.57}, "sites": [["Sc", "2a", 0, 0, 0], ["O", "4e", 0.083, 0.2205, 0.4314], ["O", "4e", 0.2045, 0.6499, 0.4063], ["O", "4e", 0.2149, 0.5055, 0.199], ["H", "4e", 0.003, 0.16, 0.387], ["H", "4e", 0.185, 0.169, 0.45], ["H", "4e", 0.206, 0.108, 0.701], ["H", "4e", 0.215, 0.614, 0.338], ["H", "4e", 0.287, 0.717, 0.428], ["H", "4e", 0.301, 0.529, 0.171], ["Cl", "2d", 0.5, 0, 0.5], ["Cl", "4e", 0.273, 0.026, 0.1628]]}}, "notes_on_the_results": {"notes": ["DFT reaches this structure both by itself and after a learned potential has taken the relaxation's first steps. No distortion of lower symmetry was looked for, except any that an order of spins or orbitals brings, so the crystal may be unstable against one.", "The strongest bonds, judged by their lengths, form separate ScO₄H₈Cl₂ and H₂O groups and single Cl atoms, and the shortest contact between those is O–H at 1.63 Å. Between atoms other than H it is O–O at 2.62 Å.", "The formation energy is relative to hcp Sc (ferromagnetic in r²SCAN+rVV10, unlike the real metal; the moments lower that metal by about 40 meV per Sc atom), O₂ molecules, H₂ molecules and Cl₂ molecules.", "The relaxed crystal is itself among the listed phases, and the Materials Project or the COD lists a sample in its space group.", "No moments survive from a start with parallel spins.", "The band gap is direct, at the zone-boundary point k = (0.5, 0.5, −0.5). The valence bands are as high at Γ, to within 0.01 eV. Here k is in the reciprocal axes of the conventional cell."]}, "run_times": {"relaxation_and_ground_state": ["The learned potential PET-MAD, first guess at the structure, which DFT may not use (44 atoms): 15 s on 4 vCPUs (AMD EPYC).", "r²SCAN+rVV10 single point, 2 runs (44 atoms, 24 k-points, spin-polarised): 17 to 20 s each on 16 vCPUs (Intel Xeon).", "r²SCAN+rVV10 relaxation, 4 runs (44 atoms): from 9 s (12 k-points, 4 steps) to 24 s (24 k-points, 9 steps) on 16 vCPUs (Intel Xeon), summing to 59 s.", "r²SCAN+rVV10 single point with band energies, 2 runs (44 atoms, 24 k-points): 10 s (bands at 27 k-points) and 32 s (bands at 72 k-points) on 16 vCPUs (Intel Xeon).", "Together these used 38 vCPU-minutes."]}}